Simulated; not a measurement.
{"formula": "BaPd3Sn2", "space_group": "P6mm", "property": "Mössbauer parameters", "of": {"nucleus": "119Sn"}, "method": {"name": "r²SCAN", "program": "dft", "known_error": "In our tests its isomer shifts missed 27 measured ones by 0.12 mm/s on average, and its splittings were typically a quarter off, and too large for tin(II)."}, "notes": ["The parameters are for atoms at rest. Velocities are for the γ ray of 23.87 keV. The splitting has the sign of eQVzz, for the excited level's tabulated quadrupole moment Q of −132 mb (Stone, IAEA, INDC(NDS)-0833, 2021).", "The isomer shift is against CaSnO₃ or SnO₂, from the density at the nucleus by a straight line that is fitted to the measured shifts of 27 sites. How well it ranks similar crystals hasn't been tested.", "Spin–orbit coupling is left out, which can move the gradients at and beside Sn. In our tests it moved some heavy elements' by next to nothing, and Bi's in Bi₂Se₃ by over half."], "structure": {"cell": {"a": 6.104, "c": 4.199}, "sites": [["Ba", "1a", 0, 0, 0], ["Pd", "3c", 0.5, 0, 0.3061], ["Sn", "2b", "1/3", "2/3", 0.7945]], "relaxed_in": "r²SCAN", "starting_structure": "a calculated one, made by putting other elements into a structure from the Materials Project or the Crystallography Open Database and relaxing it with the learned potential PET-OMat"}, "values": {"sites": {"Sn": {"isomer_shift_mm_per_s": 1.74, "quadrupole_splitting_mm_per_s": 1.21, "Vzz_1e21_V_per_m2": -14.6, "asymmetry": 0, "Vzz_axis": "along c"}}}, "ground_state": {"method": "r²SCAN", "program": "dft", "energy_above_hull_meV_per_atom": 42, "magnetic_order": "none"}, "notes_on_the_results": {"notes": ["By Löwdin's projections, Sn's valence shell holds 1.36 s and 2.79 p electrons, of which the p orbital along the axis of Vzz holds 1.03 electrons, and the two across it 0.88 each on average. These counts move charge from anions to cations, so they compare only between sites with like neighbours, and to about 0.03 electron. In our tests an imbalance of under 0.2 electron followed the gradient poorly. In a few test crystals an s electron was worth about +3.6 mm/s of shift, and a p electron −0.4."]}, "run_times": {"this_property": ["r²SCAN single point with electric field gradients (6 atoms, 3,920 k-points): 17 s on 16 vCPUs (AMD EPYC).", "r²SCAN single point with electric field gradients (6 atoms, 1,815 k-points): 33 s on 4 vCPUs (AMD EPYC).", "r²SCAN single point (6 atoms, 768 k-points): 26 s on 4 vCPUs (AMD EPYC).", "Together these used 8.5 vCPU-minutes."]}}